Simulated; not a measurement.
{"material": "amorphous Hf₀.₅Zr₀.₅O₁.₇₁N₀.₁₉ on 4H-SiC", "family": "amorphous insulators on GaN and silicon carbide", "design": {"channel": "4H-SiC", "host": "Zr", "guest": "Hf", "share": 0.5, "nitrogen": 0.1}, "what": "one periodic stack of amorphous Hf₀.₅Zr₀.₅O₁.₇₁N₀.₁₉ and 4H-SiC(0001), with two interfaces", "formula": "Hf16Zr16C120H24N8O64Si120", "method": "Quenched from the melt with the learned potential PET-MAD, and partly relaxed in r²SCAN with the channel's inner planes held. The barriers use this stack's line-up, HSE06 edges for the channel, and dielectric-dependent PBE0 edges for the vibrating glass. The channel is two mirrored halves, whose backs are capped with hydrogen and face each other across a gap.", "check_against_measurements": {"summary": "Barriers for holes were compared with 18 photoemission values from three groups, mostly of simple oxides on GaN. A change of insulator within one group's values was 0.63 eV off, against 1.03 eV for predicting no change, but among the metal oxides alone it was hardly better than predicting no change. Barriers for electrons failed the same check (1.6 eV off, no better than no change), and oxynitrides, the interface's own dipole and the other properties are unchecked.", "properties": {"barrier for holes": {"bar": "missed, with an error in a change of 0.63 eV, where 0.5 was allowed and predicting no change gives 1.03", "least_change_taken_as_resolved": "0.65 eV"}}, "failed": {"barrier for electrons": "an error in a change of 1.63 eV, against a bar of 0.50 and 1.60 for predicting no change"}}, "known_limit": "Against 12 measured cases on GaN and SiC, ten of this method's conduction edges were within about 0.8 eV, as often high as low. MgO's was about 3 eV too low, and that of an oxide of Al and Ti 1.5 eV too high. So a change in the barrier for electrons between insulators was no better than predicting none.", "caveats": ["By our own rule, a cell is partly crystallised if its cations' strongest Bragg peak is over half a perfect crystal's. Glassy ones have 0.15 to 0.4 of it, and some lie between.", "The hybrid's gaps of these glasses can miss those of real films by about 2 eV either way. Silica's is 9.9 eV against a measured 8.9 (Afanas'ev and Stesmans, 2000), and MgO's barriers on GaN are 2.3 eV for holes and 0.1 for electrons, against a measured 1.2 and 2.8 (Supardan and colleagues, 2019)."], "against_photoemission": "This very pair wasn't compared. In the check's Al₂Hf₂O₇ on 4H-SiC, the insulator's conduction edge over the channel's valence edge is 0.24 eV below one group's measured value, and the barrier for holes is 1.01 eV above one group's measured value. In the check's HfO₂ on 4H-SiC, the insulator's conduction edge over the channel's valence edge is 0.23 eV above one group's measured value, and the barrier for holes is 0.57 eV above one group's measured value. Nitrogen moves the valence edge, and this design may miss by another amount.", "quench_ps": 13.8, "partly_crystallised": false, "strongest_bragg_peak_of_the_cations": 0.312, "barriers_ev": {"electrons": 0.304, "holes": 1.434}, "r2scan_gap_at_one_k_point_ev": 2.929, "largest_force_left_ev_angstrom": 0.207, "structure_from_learned_potential": {"lattice_angstrom": [[9.228, 5.328, 0.0], [-9.228, 5.328, 0.0], [0.0, 0.0, 43.717]], "sites_fractional": [["Si", 0.9999, 0.5003, 0.6243], ["Si", 0.1663, 0.8388, 0.6275], ["Si", 0.9952, 0.0014, 0.6269], ["Si", 0.1616, 0.3336, 0.6282], ["Si", 0.3299, 0.6681, 0.6274], ["Si", 0.3343, 0.1695, 0.6271], ["Si", 0.4961, 0.5049, 0.6263], ["Si", 0.6626, 0.8363, 0.6285], ["Si", 0.4968, 0.002, 0.6267], ["Si", 0.6648, 0.338, 0.6255], ["Si", 0.8326, 0.6658, 0.6263], ["Si", 0.8307, 0.1711, 0.628], ["C", 0.1664, 0.6715, 0.6128], ["C", 0.3323, 0.0029, 0.6125], ["C", 0.1658, 0.1679, 0.6138], ["C", 0.3288, 0.5009, 0.6129], ["C", 0.4975, 0.835, 0.613], ["C", 0.4977, 0.3377, 0.6124], ["C", 0.6661, 0.6704, 0.6137], ["C", 0.8288, 0.0019, 0.6132], ["C", 0.6633, 0.1692, 0.6129], ["C", 0.832, 0.5013, 0.6113], ["C", 0.9981, 0.8346, 0.6128], ["C", 0.9979, 0.3325, 0.6117], ["Si", 0.1671, 0.668, 0.5694], ["Si", 0.3331, 0.0004, 0.5692], ["Si", 0.1665, 0.167, 0.5699], ["Si", 0.3321, 0.4999, 0.5695], ["Si", 0.4998, 0.8337, 0.5696], ["Si", 0.4993, 0.3339, 0.5691], ["Si", 0.6667, 0.6678, 0.5696], ["Si", 0.8322, 0.0001, 0.5698], ["Si", 0.6662, 0.1669, 0.5694], ["Si", 0.833, 0.5002, 0.5686], ["Si", 0.9997, 0.8334, 0.5694], ["Si", 0.9996, 0.3325, 0.5691], ["C", 0.1667, 0.5, 0.555], ["C", 0.3333, 0.8333, 0.555], ["C", 0.1667, 1.0, 0.555], ["C", 0.3333, 0.3333, 0.555], ["C", 0.5, 0.6667, 0.555], ["C", 0.5, 0.1667, 0.555], ["C", 0.6667, 0.5, 0.555], ["C", 0.8333, 0.8333, 0.555], ["C", 0.6667, 1.0, 0.555], ["C", 0.8333, 0.3333, 0.555], ["C", 0.0, 0.6667, 0.555], ["C", 0.0, 0.1667, 0.555], ["Si", 0.1667, 0.5, 0.5117], ["Si", 0.3333, 0.8333, 0.5117], ["Si", 0.1667, 1.0, 0.5117], ["Si", 0.3333, 0.3333, 0.5117], ["Si", 0.5, 0.6667, 0.5117], ["Si", 0.5, 0.1667, 0.5117], ["Si", 0.6667, 0.5, 0.5117], ["Si", 0.8333, 0.8333, 0.5117], ["Si", 0.6667, 1.0, 0.5117], ["Si", 0.8333, 0.3333, 0.5117], ["Si", 0.0, 0.6667, 0.5117], ["Si", 0.0, 0.1667, 0.5117], ["C", 0.1667, 0.6667, 0.4972], ["C", 0.3333, 0.0, 0.4972], ["C", 0.1667, 0.1667, 0.4972], ["C", 0.3333, 0.5, 0.4972], ["C", 0.5, 0.8333, 0.4972], ["C", 0.5, 0.3333, 0.4972], ["C", 0.6667, 0.6667, 0.4972], ["C", 0.8333, 0.0, 0.4972], ["C", 0.6667, 0.1667, 0.4972], ["C", 0.8333, 0.5, 0.4972], ["C", 0.0, 0.8333, 0.4972], ["C", 0.0, 0.3333, 0.4972], ["Si", 0.1667, 0.6667, 0.4541], ["Si", 0.3333, 0.0, 0.4541], ["Si", 0.1667, 0.1667, 0.4541], ["Si", 0.3333, 0.5, 0.4541], ["Si", 0.5, 0.8333, 0.4541], ["Si", 0.5, 0.3333, 0.4541], ["Si", 0.6667, 0.6667, 0.4541], ["Si", 0.8333, 0.0, 0.4541], ["Si", 0.6667, 0.1667, 0.4541], ["Si", 0.8333, 0.5, 0.4541], ["Si", 0.0, 0.8333, 0.4541], ["Si", 0.0, 0.3333, 0.4541], ["C", 1.0, 0.5, 0.4398], ["C", 0.1667, 0.8333, 0.4398], ["C", 0.0, 0.0, 0.4398], ["C", 0.1667, 0.3333, 0.4398], ["C", 0.3333, 0.6667, 0.4398], ["C", 0.3333, 0.1667, 0.4398], ["C", 0.5, 0.5, 0.4398], ["C", 0.6667, 0.8333, 0.4398], ["C", 0.5, 1.0, 0.4398], ["C", 0.6667, 0.3333, 0.4398], ["C", 0.8333, 0.6667, 0.4398], ["C", 0.8333, 0.1667, 0.4398], ["Si", 1.0, 0.5, 0.3965], ["Si", 0.1667, 0.8333, 0.3965], ["Si", 0.0, 0.0, 0.3965], ["Si", 0.1667, 0.3333, 0.3965], ["Si", 0.3333, 0.6667, 0.3965], ["Si", 0.3333, 0.1667, 0.3965], ["Si", 0.5, 0.5, 0.3965], ["Si", 0.6667, 0.8333, 0.3965], ["Si", 0.5, 1.0, 0.3965], ["Si", 0.6667, 0.3333, 0.3965], ["Si", 0.8333, 0.6667, 0.3965], ["Si", 0.8333, 0.1667, 0.3965], ["C", 0.1667, 0.6667, 0.3821], ["C", 0.3333, 0.0, 0.3821], ["C", 0.1667, 0.1667, 0.3821], ["C", 0.3333, 0.5, 0.3821], ["C", 0.5, 0.8333, 0.3821], ["C", 0.5, 0.3333, 0.3821], ["C", 0.6667, 0.6667, 0.3821], ["C", 0.8333, 0.0, 0.3821], ["C", 0.6667, 0.1667, 0.3821], ["C", 0.8333, 0.5, 0.3821], ["C", 0.0, 0.8333, 0.3821], ["C", 0.0, 0.3333, 0.3821], ["H", 0.1667, 0.6667, 0.3576], ["H", 0.3333, 0.0, 0.3576], ["H", 0.1667, 0.1667, 0.3576], ["H", 0.3333, 0.5, 0.3576], ["H", 0.5, 0.8333, 0.3576], ["H", 0.5, 0.3333, 0.3576], ["H", 0.6667, 0.6667, 0.3576], ["H", 0.8333, 0.0, 0.3576], ["H", 0.6667, 0.1667, 0.3576], ["H", 0.8333, 0.5, 0.3576], ["H", 0.0, 0.8333, 0.3576], ["H", 0.0, 0.3333, 0.3576], ["Si", 0.0012, 0.4993, 0.9994], ["Si", 0.1699, 0.8348, 0.0002], ["Si", 0.001, 0.0002, 0.9979], ["Si", 0.1733, 0.3337, 0.9996], ["Si", 0.3355, 0.6686, 0.0005], ["Si", 0.3376, 0.1642, 0.9985], ["Si", 0.5045, 0.5049, 0.0009], ["Si", 0.6717, 0.8323, 0.0004], ["Si", 0.5061, 0.9993, 0.0011], ["Si", 0.6703, 0.335, 0.9999], ["Si", 0.8403, 0.6695, 0.9993], ["Si", 0.8397, 0.169, 0.0001], ["C", 0.1674, 0.6669, 0.0139], ["C", 0.3374, 0.0, 0.0141], ["C", 0.1704, 0.1653, 0.0132], ["C", 0.3357, 0.5015, 0.0145], ["C", 0.5046, 0.8324, 0.0148], ["C", 0.5013, 0.3336, 0.0134], ["C", 0.6732, 0.6678, 0.0144], ["C", 0.8359, 0.0008, 0.014], ["C", 0.6717, 0.1683, 0.0142], ["C", 0.8366, 0.5018, 0.0141], ["C", 0.004, 0.8359, 0.0138], ["C", 0.0059, 0.3353, 0.0138], ["Si", 0.1664, 0.6666, 0.0575], ["Si", 0.3336, 0.0002, 0.0576], ["Si", 0.1673, 0.1661, 0.057], ["Si", 0.3333, 0.5001, 0.0577], ["Si", 0.501, 0.8332, 0.0578], ["Si", 0.4998, 0.3331, 0.0572], ["Si", 0.6681, 0.6669, 0.0577], ["Si", 0.8338, 0.0002, 0.0574], ["Si", 0.6678, 0.167, 0.0576], ["Si", 0.8339, 0.5006, 0.0574], ["Si", 0.0006, 0.834, 0.0573], ["Si", 0.0012, 0.3338, 0.0574], ["C", 0.1667, 0.5, 0.0719], ["C", 0.3333, 0.8333, 0.0719], ["C", 0.1667, 1.0, 0.0719], ["C", 0.3333, 0.3333, 0.0719], ["C", 0.5, 0.6667, 0.0719], ["C", 0.5, 0.1667, 0.0719], ["C", 0.6667, 0.5, 0.0719], ["C", 0.8333, 0.8333, 0.0719], ["C", 0.6667, 1.0, 0.0719], ["C", 0.8333, 0.3333, 0.0719], ["C", 0.0, 0.6667, 0.0719], ["C", 0.0, 0.1667, 0.0719], ["Si", 0.1667, 0.5, 0.1152], ["Si", 0.3333, 0.8333, 0.1152], ["Si", 0.1667, 1.0, 0.1152], ["Si", 0.3333, 0.3333, 0.1152], ["Si", 0.5, 0.6667, 0.1152], ["Si", 0.5, 0.1667, 0.1152], ["Si", 0.6667, 0.5, 0.1152], ["Si", 0.8333, 0.8333, 0.1152], ["Si", 0.6667, 1.0, 0.1152], ["Si", 0.8333, 0.3333, 0.1152], ["Si", 0.0, 0.6667, 0.1152], ["Si", 0.0, 0.1667, 0.1152], ["C", 0.1667, 0.6667, 0.1296], ["C", 0.3333, 0.0, 0.1296], ["C", 0.1667, 0.1667, 0.1296], ["C", 0.3333, 0.5, 0.1296], ["C", 0.5, 0.8333, 0.1296], ["C", 0.5, 0.3333, 0.1296], ["C", 0.6667, 0.6667, 0.1296], ["C", 0.8333, 0.0, 0.1296], ["C", 0.6667, 0.1667, 0.1296], ["C", 0.8333, 0.5, 0.1296], ["C", 0.0, 0.8333, 0.1296], ["C", 0.0, 0.3333, 0.1296], ["Si", 0.1667, 0.6667, 0.1728], ["Si", 0.3333, 0.0, 0.1728], ["Si", 0.1667, 0.1667, 0.1728], ["Si", 0.3333, 0.5, 0.1728], ["Si", 0.5, 0.8333, 0.1728], ["Si", 0.5, 0.3333, 0.1728], ["Si", 0.6667, 0.6667, 0.1728], ["Si", 0.8333, 0.0, 0.1728], ["Si", 0.6667, 0.1667, 0.1728], ["Si", 0.8333, 0.5, 0.1728], ["Si", 0.0, 0.8333, 0.1728], ["Si", 0.0, 0.3333, 0.1728], ["C", 1.0, 0.5, 0.1871], ["C", 0.1667, 0.8333, 0.1871], ["C", 0.0, 0.0, 0.1871], ["C", 0.1667, 0.3333, 0.1871], ["C", 0.3333, 0.6667, 0.1871], ["C", 0.3333, 0.1667, 0.1871], ["C", 0.5, 0.5, 0.1871], ["C", 0.6667, 0.8333, 0.1871], ["C", 0.5, 1.0, 0.1871], ["C", 0.6667, 0.3333, 0.1871], ["C", 0.8333, 0.6667, 0.1871], ["C", 0.8333, 0.1667, 0.1871], ["Si", 1.0, 0.5, 0.2304], ["Si", 0.1667, 0.8333, 0.2304], ["Si", 0.0, 0.0, 0.2304], ["Si", 0.1667, 0.3333, 0.2304], ["Si", 0.3333, 0.6667, 0.2304], ["Si", 0.3333, 0.1667, 0.2304], ["Si", 0.5, 0.5, 0.2304], ["Si", 0.6667, 0.8333, 0.2304], ["Si", 0.5, 1.0, 0.2304], ["Si", 0.6667, 0.3333, 0.2304], ["Si", 0.8333, 0.6667, 0.2304], ["Si", 0.8333, 0.1667, 0.2304], ["C", 0.1667, 0.6667, 0.2448], ["C", 0.3333, 0.0, 0.2448], ["C", 0.1667, 0.1667, 0.2448], ["C", 0.3333, 0.5, 0.2448], ["C", 0.5, 0.8333, 0.2448], ["C", 0.5, 0.3333, 0.2448], ["C", 0.6667, 0.6667, 0.2448], ["C", 0.8333, 0.0, 0.2448], ["C", 0.6667, 0.1667, 0.2448], ["C", 0.8333, 0.5, 0.2448], ["C", 0.0, 0.8333, 0.2448], ["C", 0.0, 0.3333, 0.2448], ["H", 0.1667, 0.6667, 0.2693], ["H", 0.3333, 0.0, 0.2693], ["H", 0.1667, 0.1667, 0.2693], ["H", 0.3333, 0.5, 0.2693], ["H", 0.5, 0.8333, 0.2693], ["H", 0.5, 0.3333, 0.2693], ["H", 0.6667, 0.6667, 0.2693], ["H", 0.8333, 0.0, 0.2693], ["H", 0.6667, 0.1667, 0.2693], ["H", 0.8333, 0.5, 0.2693], ["H", 0.0, 0.8333, 0.2693], ["H", 0.0, 0.3333, 0.2693], ["O", 0.7055, 0.7332, 0.7807], ["Zr", 0.0137, 0.1966, 0.8153], ["Zr", 0.4961, 0.7341, 0.9323], ["O", 0.455, 0.872, 0.9063], ["Hf", 0.8581, 0.4865, 0.6914], ["Hf", 0.0307, 0.7403, 0.8072], ["N", 0.9865, 0.9979, 0.959], ["Hf", 0.6582, 0.1449, 0.815], ["O", 0.1743, 0.8358, 0.9616], ["O", 0.5248, 0.3906, 0.7783], ["O", 0.398, 0.5488, 0.7951], ["Zr", 0.116, 0.6194, 0.7417], ["O", 0.1881, 0.7689, 0.9054], ["O", 0.6916, 0.8621, 0.9048], ["O", 0.9815, 0.6048, 0.7739], ["O", 0.9825, 0.9904, 0.6641], ["O", 0.1836, 0.326, 0.9617], ["O", 0.2844, 0.8279, 0.7268], ["O", 0.1561, 0.9853, 0.7148], ["O", 0.6654, 0.3579, 0.6633], ["Zr", 0.7411, 0.9038, 0.7578], ["O", 0.5027, 0.518, 0.9636], ["O", 0.7452, 0.27, 0.7792], ["O", 0.5411, 0.059, 0.725], ["O", 0.563, 0.8191, 0.7259], ["N", 0.6177, 0.1531, 0.9081], ["O", 0.3332, 0.6662, 0.6648], ["O", 0.5343, 0.376, 0.904], ["O", 0.4146, 0.5511, 0.9101], ["Hf", 0.7915, 0.2924, 0.9323], ["O", 0.9915, 0.6698, 0.7131], ["O", 0.1141, 0.9251, 0.7819], ["Hf", 0.432, 0.9083, 0.7633], ["N", 0.3566, 0.2242, 0.8476], ["O", 0.8588, 0.6837, 0.9611], ["O", 0.9964, 0.4934, 0.661], ["O", 0.9253, 0.0586, 0.7786], ["N", 0.3359, 0.6558, 0.8538], ["Zr", 0.8526, 0.5236, 0.8606], ["Zr", 0.2998, 0.4071, 0.7594], ["Zr", 0.5226, 0.2279, 0.875], ["O", 0.1732, 0.862, 0.6651], ["N", 0.2162, 0.2714, 0.9018], ["O", 0.8335, 0.6527, 0.8267], ["O", 0.8872, 0.7028, 0.9015], ["O", 0.8803, 0.1866, 0.9043], ["O", 0.3188, 0.0501, 0.8961], ["O", 0.2081, 0.891, 0.8372], ["O", 0.858, 0.1839, 0.9622], ["O", 0.546, 0.5449, 0.8493], ["Hf", 0.5014, 0.3572, 0.6925], ["O", 0.6164, 0.9558, 0.7854], ["O", 0.8411, 0.6571, 0.6645], ["Zr", 0.0815, 0.0521, 0.7507], ["O", 0.1143, 0.394, 0.7828], ["O", 0.2623, 0.7302, 0.7844], ["Hf", 0.0289, 0.1727, 0.9313], ["O", 0.9025, 0.4671, 0.9036], ["Zr", 0.0071, 0.6543, 0.9304], ["Hf", 0.9961, 0.2615, 0.6988], ["O", 0.6443, 0.8349, 0.6667], ["Hf", 0.2181, 0.5606, 0.8152], ["Zr", 0.9774, 0.8407, 0.6927], ["Hf", 0.689, 0.0363, 0.8847], ["Zr", 0.6057, 0.5624, 0.8065], ["O", 0.2734, 0.56, 0.7307], ["O", 0.5204, 0.0126, 0.8526], ["Hf", 0.3194, 0.8249, 0.8669], ["O", 0.6798, 0.4107, 0.7195], ["N", 0.8225, 0.1709, 0.667], ["Hf", 0.6637, 0.0091, 0.6931], ["O", 0.2218, 0.2102, 0.7832], ["O", 0.8149, 0.1229, 0.838], ["O", 0.6731, 0.8178, 0.9623], ["O", 0.827, 0.0851, 0.7228], ["O", 0.8915, 0.8788, 0.7302], ["N", 0.4509, 0.0826, 0.7872], ["O", 0.9902, 0.4972, 0.9615], ["Zr", 0.585, 0.2642, 0.7557], ["O", 0.1375, 0.2439, 0.7286], ["Zr", 0.2835, 0.091, 0.8109], ["Zr", 0.3879, 0.3527, 0.934], ["O", 0.4923, 0.5114, 0.6645], ["Hf", 0.3525, 0.9634, 0.9339], ["Zr", 0.3524, 0.4628, 0.8674], ["O", 0.6784, 0.3354, 0.9628], ["Zr", 0.438, 0.6379, 0.6991], ["O", 0.043, 0.588, 0.837], ["O", 0.3477, 0.1586, 0.9598], ["O", 0.0694, 0.0651, 0.8349], ["O", 0.1496, 0.329, 0.6655], ["O", 0.3587, 0.1767, 0.665], ["O", 0.4078, 0.1959, 0.7229], ["Hf", 0.8446, 0.8356, 0.929], ["O", 0.4527, 0.4766, 0.7219], ["O", 0.5039, 0.9906, 0.9639], ["N", 0.7015, 0.3298, 0.845], ["O", 0.9707, 0.4176, 0.7188], ["Hf", 0.1724, 0.0959, 0.876], ["O", 0.163, 0.3704, 0.8406], ["Hf", 0.3413, 0.0036, 0.6982], ["O", 0.9857, 0.9987, 0.9011], ["O", 0.341, 0.6796, 0.9632], ["O", 0.4912, 0.0016, 0.6651]]}, "structure_after_r2scan": {"lattice_angstrom": [[9.228, 5.328, 0.0], [-9.228, 5.328, 0.0], [0.0, 0.0, 43.717]], "sites_fractional": [["Si", 0.9994, 0.4967, 0.624], ["Si", 0.1644, 0.8304, 0.6267], ["Si", 0.9949, 0.9949, 0.6286], ["Si", 0.1605, 0.3274, 0.6283], ["Si", 0.33, 0.6617, 0.6276], ["Si", 0.3322, 0.1615, 0.6272], ["Si", 0.4945, 0.4962, 0.6269], ["Si", 0.6624, 0.8296, 0.6276], ["Si", 0.4952, 0.9952, 0.6264], ["Si", 0.6633, 0.3313, 0.6248], ["Si", 0.8276, 0.6578, 0.6261], ["Si", 0.8286, 0.1652, 0.6288], ["C", 0.1669, 0.666, 0.6123], ["C", 0.3305, 0.9963, 0.6123], ["C", 0.164, 0.1617, 0.6142], ["C", 0.3281, 0.4947, 0.6132], ["C", 0.4967, 0.8296, 0.6128], ["C", 0.4958, 0.3309, 0.6124], ["C", 0.6625, 0.6631, 0.6132], ["C", 0.8301, 0.9977, 0.6138], ["C", 0.6623, 0.163, 0.6128], ["C", 0.8306, 0.4958, 0.6109], ["C", 0.9959, 0.8289, 0.6133], ["C", 0.9965, 0.3275, 0.6122], ["Si", 0.1674, 0.6671, 0.5692], ["Si", 0.3329, 0.9993, 0.5692], ["Si", 0.166, 0.1657, 0.5701], ["Si", 0.332, 0.4988, 0.5697], ["Si", 0.4993, 0.8326, 0.5695], ["Si", 0.4988, 0.3329, 0.5692], ["Si", 0.6658, 0.6662, 0.5695], ["Si", 0.8329, 0.9999, 0.5701], ["Si", 0.6662, 0.1658, 0.5694], ["Si", 0.8327, 0.4994, 0.5685], ["Si", 0.9992, 0.8327, 0.5697], ["Si", 0.9992, 0.3314, 0.5694], ["C", 0.1667, 0.5, 0.555], ["C", 0.3333, 0.8333, 0.555], ["C", 0.1667, 1.0, 0.555], ["C", 0.3333, 0.3333, 0.555], ["C", 0.5, 0.6667, 0.555], ["C", 0.5, 0.1667, 0.555], ["C", 0.6667, 0.5, 0.555], ["C", 0.8333, 0.8333, 0.555], ["C", 0.6667, 1.0, 0.555], ["C", 0.8333, 0.3333, 0.555], ["C", 0.0, 0.6667, 0.555], ["C", 0.0, 0.1667, 0.555], ["Si", 0.1667, 0.5, 0.5117], ["Si", 0.3333, 0.8333, 0.5117], ["Si", 0.1667, 1.0, 0.5117], ["Si", 0.3333, 0.3333, 0.5117], ["Si", 0.5, 0.6667, 0.5117], ["Si", 0.5, 0.1667, 0.5117], ["Si", 0.6667, 0.5, 0.5117], ["Si", 0.8333, 0.8333, 0.5117], ["Si", 0.6667, 1.0, 0.5117], ["Si", 0.8333, 0.3333, 0.5117], ["Si", 0.0, 0.6667, 0.5117], ["Si", 0.0, 0.1667, 0.5117], ["C", 0.1667, 0.6667, 0.4972], ["C", 0.3333, 0.0, 0.4972], ["C", 0.1667, 0.1667, 0.4972], ["C", 0.3333, 0.5, 0.4972], ["C", 0.5, 0.8333, 0.4972], ["C", 0.5, 0.3333, 0.4972], ["C", 0.6667, 0.6667, 0.4972], ["C", 0.8333, 0.0, 0.4972], ["C", 0.6667, 0.1667, 0.4972], ["C", 0.8333, 0.5, 0.4972], ["C", 0.0, 0.8333, 0.4972], ["C", 0.0, 0.3333, 0.4972], ["Si", 0.1667, 0.6667, 0.4541], ["Si", 0.3333, 0.0, 0.4541], ["Si", 0.1667, 0.1667, 0.4541], ["Si", 0.3333, 0.5, 0.4541], ["Si", 0.5, 0.8333, 0.4541], ["Si", 0.5, 0.3333, 0.4541], ["Si", 0.6667, 0.6667, 0.4541], ["Si", 0.8333, 0.0, 0.4541], ["Si", 0.6667, 0.1667, 0.4541], ["Si", 0.8333, 0.5, 0.4541], ["Si", 0.0, 0.8333, 0.4541], ["Si", 0.0, 0.3333, 0.4541], ["C", 1.0, 0.5, 0.4398], ["C", 0.1667, 0.8333, 0.4398], ["C", 0.0, 0.0, 0.4398], ["C", 0.1667, 0.3333, 0.4398], ["C", 0.3333, 0.6667, 0.4398], ["C", 0.3333, 0.1667, 0.4398], ["C", 0.5, 0.5, 0.4398], ["C", 0.6667, 0.8333, 0.4398], ["C", 0.5, 1.0, 0.4398], ["C", 0.6667, 0.3333, 0.4398], ["C", 0.8333, 0.6667, 0.4398], ["C", 0.8333, 0.1667, 0.4398], ["Si", 1.0, 0.5, 0.3965], ["Si", 0.1667, 0.8333, 0.3965], ["Si", 0.0, 0.0, 0.3965], ["Si", 0.1667, 0.3333, 0.3965], ["Si", 0.3333, 0.6667, 0.3965], ["Si", 0.3333, 0.1667, 0.3965], ["Si", 0.5, 0.5, 0.3965], ["Si", 0.6667, 0.8333, 0.3965], ["Si", 0.5, 1.0, 0.3965], ["Si", 0.6667, 0.3333, 0.3965], ["Si", 0.8333, 0.6667, 0.3965], ["Si", 0.8333, 0.1667, 0.3965], ["C", 0.1667, 0.6667, 0.3821], ["C", 0.3333, 0.0, 0.3821], ["C", 0.1667, 0.1667, 0.3821], ["C", 0.3333, 0.5, 0.3821], ["C", 0.5, 0.8333, 0.3821], ["C", 0.5, 0.3333, 0.3821], ["C", 0.6667, 0.6667, 0.3821], ["C", 0.8333, 0.0, 0.3821], ["C", 0.6667, 0.1667, 0.3821], ["C", 0.8333, 0.5, 0.3821], ["C", 0.0, 0.8333, 0.3821], ["C", 0.0, 0.3333, 0.3821], ["H", 0.1667, 0.6667, 0.3576], ["H", 0.3333, 0.0, 0.3576], ["H", 0.1667, 0.1667, 0.3576], ["H", 0.3333, 0.5, 0.3576], ["H", 0.5, 0.8333, 0.3576], ["H", 0.5, 0.3333, 0.3576], ["H", 0.6667, 0.6667, 0.3576], ["H", 0.8333, 0.0, 0.3576], ["H", 0.6667, 0.1667, 0.3576], ["H", 0.8333, 0.5, 0.3576], ["H", 0.0, 0.8333, 0.3576], ["H", 0.0, 0.3333, 0.3576], ["Si", 0.0006, 0.5012, 0.9992], ["Si", 0.1689, 0.8344, 0.9996], ["Si", 0.0038, 0.01, 0.9986], ["Si", 0.1723, 0.3397, 0.0002], ["Si", 0.339, 0.6732, 0.9996], ["Si", 0.3345, 0.1683, 0.0009], ["Si", 0.5036, 0.5046, 0.0009], ["Si", 0.6714, 0.8354, 0.0006], ["Si", 0.5036, 0.0045, 0.0014], ["Si", 0.6668, 0.3362, 0.0001], ["Si", 0.8382, 0.6713, 0.9987], ["Si", 0.8357, 0.1725, 0.9993], ["C", 0.1689, 0.668, 0.0135], ["C", 0.3339, 0.0008, 0.0146], ["C", 0.1695, 0.1714, 0.0145], ["C", 0.3375, 0.5063, 0.0143], ["C", 0.5049, 0.8371, 0.0145], ["C", 0.5013, 0.3365, 0.0146], ["C", 0.6717, 0.6692, 0.0144], ["C", 0.8351, 0.0046, 0.0138], ["C", 0.6696, 0.1712, 0.0145], ["C", 0.8353, 0.5039, 0.0136], ["C", 0.0035, 0.8391, 0.0128], ["C", 0.0032, 0.337, 0.0139], ["Si", 0.167, 0.6665, 0.0572], ["Si", 0.3328, 0.9997, 0.0576], ["Si", 0.1667, 0.1671, 0.0575], ["Si", 0.3338, 0.5012, 0.0575], ["Si", 0.5009, 0.8337, 0.0576], ["Si", 0.5002, 0.3339, 0.0577], ["Si", 0.6679, 0.6668, 0.0576], ["Si", 0.8335, 0.001, 0.0572], ["Si", 0.6675, 0.1674, 0.0576], ["Si", 0.8335, 0.5008, 0.0571], ["Si", 0.0006, 0.8345, 0.0569], ["Si", 0.0004, 0.3339, 0.0573], ["C", 0.1667, 0.5, 0.0719], ["C", 0.3333, 0.8333, 0.0719], ["C", 0.1667, 1.0, 0.0719], ["C", 0.3333, 0.3333, 0.0719], ["C", 0.5, 0.6667, 0.0719], ["C", 0.5, 0.1667, 0.0719], ["C", 0.6667, 0.5, 0.0719], ["C", 0.8333, 0.8333, 0.0719], ["C", 0.6667, 1.0, 0.0719], ["C", 0.8333, 0.3333, 0.0719], ["C", 0.0, 0.6667, 0.0719], ["C", 0.0, 0.1667, 0.0719], ["Si", 0.1667, 0.5, 0.1152], ["Si", 0.3333, 0.8333, 0.1152], ["Si", 0.1667, 1.0, 0.1152], ["Si", 0.3333, 0.3333, 0.1152], ["Si", 0.5, 0.6667, 0.1152], ["Si", 0.5, 0.1667, 0.1152], ["Si", 0.6667, 0.5, 0.1152], ["Si", 0.8333, 0.8333, 0.1152], ["Si", 0.6667, 1.0, 0.1152], ["Si", 0.8333, 0.3333, 0.1152], ["Si", 0.0, 0.6667, 0.1152], ["Si", 0.0, 0.1667, 0.1152], ["C", 0.1667, 0.6667, 0.1296], ["C", 0.3333, 0.0, 0.1296], ["C", 0.1667, 0.1667, 0.1296], ["C", 0.3333, 0.5, 0.1296], ["C", 0.5, 0.8333, 0.1296], ["C", 0.5, 0.3333, 0.1296], ["C", 0.6667, 0.6667, 0.1296], ["C", 0.8333, 0.0, 0.1296], ["C", 0.6667, 0.1667, 0.1296], ["C", 0.8333, 0.5, 0.1296], ["C", 0.0, 0.8333, 0.1296], ["C", 0.0, 0.3333, 0.1296], ["Si", 0.1667, 0.6667, 0.1728], ["Si", 0.3333, 0.0, 0.1728], ["Si", 0.1667, 0.1667, 0.1728], ["Si", 0.3333, 0.5, 0.1728], ["Si", 0.5, 0.8333, 0.1728], ["Si", 0.5, 0.3333, 0.1728], ["Si", 0.6667, 0.6667, 0.1728], ["Si", 0.8333, 0.0, 0.1728], ["Si", 0.6667, 0.1667, 0.1728], ["Si", 0.8333, 0.5, 0.1728], ["Si", 0.0, 0.8333, 0.1728], ["Si", 0.0, 0.3333, 0.1728], ["C", 1.0, 0.5, 0.1871], ["C", 0.1667, 0.8333, 0.1871], ["C", 0.0, 0.0, 0.1871], ["C", 0.1667, 0.3333, 0.1871], ["C", 0.3333, 0.6667, 0.1871], ["C", 0.3333, 0.1667, 0.1871], ["C", 0.5, 0.5, 0.1871], ["C", 0.6667, 0.8333, 0.1871], ["C", 0.5, 1.0, 0.1871], ["C", 0.6667, 0.3333, 0.1871], ["C", 0.8333, 0.6667, 0.1871], ["C", 0.8333, 0.1667, 0.1871], ["Si", 1.0, 0.5, 0.2304], ["Si", 0.1667, 0.8333, 0.2304], ["Si", 0.0, 0.0, 0.2304], ["Si", 0.1667, 0.3333, 0.2304], ["Si", 0.3333, 0.6667, 0.2304], ["Si", 0.3333, 0.1667, 0.2304], ["Si", 0.5, 0.5, 0.2304], ["Si", 0.6667, 0.8333, 0.2304], ["Si", 0.5, 1.0, 0.2304], ["Si", 0.6667, 0.3333, 0.2304], ["Si", 0.8333, 0.6667, 0.2304], ["Si", 0.8333, 0.1667, 0.2304], ["C", 0.1667, 0.6667, 0.2448], ["C", 0.3333, 0.0, 0.2448], ["C", 0.1667, 0.1667, 0.2448], ["C", 0.3333, 0.5, 0.2448], ["C", 0.5, 0.8333, 0.2448], ["C", 0.5, 0.3333, 0.2448], ["C", 0.6667, 0.6667, 0.2448], ["C", 0.8333, 0.0, 0.2448], ["C", 0.6667, 0.1667, 0.2448], ["C", 0.8333, 0.5, 0.2448], ["C", 0.0, 0.8333, 0.2448], ["C", 0.0, 0.3333, 0.2448], ["H", 0.1667, 0.6667, 0.2693], ["H", 0.3333, 0.0, 0.2693], ["H", 0.1667, 0.1667, 0.2693], ["H", 0.3333, 0.5, 0.2693], ["H", 0.5, 0.8333, 0.2693], ["H", 0.5, 0.3333, 0.2693], ["H", 0.6667, 0.6667, 0.2693], ["H", 0.8333, 0.0, 0.2693], ["H", 0.6667, 0.1667, 0.2693], ["H", 0.8333, 0.5, 0.2693], ["H", 0.0, 0.8333, 0.2693], ["H", 0.0, 0.3333, 0.2693], ["O", 0.7004, 0.6838, 0.7799], ["Zr", 0.0168, 0.1349, 0.8156], ["Zr", 0.5125, 0.689, 0.9314], ["O", 0.4376, 0.7937, 0.9058], ["Hf", 0.8496, 0.4256, 0.6915], ["Hf", 0.0194, 0.6683, 0.8054], ["N", 0.9975, 0.0273, 0.9595], ["Hf", 0.6367, 0.0697, 0.8141], ["O", 0.1714, 0.8199, 0.9613], ["O", 0.5028, 0.3338, 0.7766], ["O", 0.3918, 0.4977, 0.7932], ["Zr", 0.1052, 0.5747, 0.7387], ["O", 0.1734, 0.6922, 0.9045], ["O", 0.698, 0.8328, 0.905], ["O", 0.9633, 0.5425, 0.7703], ["O", 0.9868, 0.9833, 0.6665], ["O", 0.1819, 0.347, 0.9628], ["O", 0.2759, 0.7815, 0.7248], ["O", 0.1471, 0.9323, 0.7171], ["O", 0.6631, 0.3418, 0.6626], ["Zr", 0.7292, 0.8501, 0.7562], ["O", 0.5048, 0.5118, 0.963], ["O", 0.7238, 0.2067, 0.7796], ["O", 0.5281, 0.0157, 0.7258], ["O", 0.5484, 0.7757, 0.7253], ["N", 0.631, 0.0868, 0.9063], ["O", 0.3357, 0.6555, 0.6651], ["O", 0.5631, 0.3035, 0.906], ["O", 0.4527, 0.512, 0.9069], ["Hf", 0.7546, 0.271, 0.9295], ["O", 0.9737, 0.6201, 0.7109], ["O", 0.0924, 0.8595, 0.7839], ["Hf", 0.4159, 0.8489, 0.7623], ["N", 0.3335, 0.1438, 0.8526], ["O", 0.8533, 0.6865, 0.9601], ["O", 0.9995, 0.4959, 0.6604], ["O", 0.9109, 0.0003, 0.7789], ["N", 0.3281, 0.5896, 0.8526], ["Zr", 0.8364, 0.4387, 0.8552], ["Zr", 0.2937, 0.3441, 0.7591], ["Zr", 0.5079, 0.1402, 0.8752], ["O", 0.1681, 0.8423, 0.6646], ["N", 0.2364, 0.2367, 0.9053], ["O", 0.8189, 0.5752, 0.8251], ["O", 0.0014, 0.818, 0.9073], ["O", 0.9143, 0.2421, 0.904], ["O", 0.3109, 0.9858, 0.9016], ["O", 0.1873, 0.808, 0.837], ["O", 0.8423, 0.1898, 0.9617], ["O", 0.5328, 0.4639, 0.8469], ["Hf", 0.4991, 0.3278, 0.6929], ["O", 0.5975, 0.8899, 0.7851], ["O", 0.824, 0.6432, 0.6636], ["Zr", 0.0698, 0.9916, 0.7529], ["O", 0.1092, 0.3249, 0.7839], ["O", 0.2405, 0.6697, 0.7831], ["Hf", 0.0524, 0.2062, 0.9316], ["O", 0.8572, 0.4696, 0.9024], ["Zr", 0.0022, 0.644, 0.9288], ["Hf", 0.9964, 0.2085, 0.6987], ["O", 0.6503, 0.8274, 0.6653], ["Hf", 0.2097, 0.4968, 0.8136], ["Zr", 0.9706, 0.8032, 0.6911], ["Hf", 0.7714, 0.0392, 0.885], ["Zr", 0.5928, 0.507, 0.8041], ["O", 0.2578, 0.5059, 0.7313], ["O", 0.4882, 0.9501, 0.8499], ["Hf", 0.3131, 0.7573, 0.8667], ["O", 0.6705, 0.3565, 0.72], ["N", 0.8179, 0.1644, 0.6685], ["Hf", 0.6578, 0.9839, 0.6924], ["O", 0.2076, 0.1438, 0.7863], ["O", 0.814, 0.069, 0.8378], ["O", 0.6777, 0.8195, 0.9628], ["O", 0.818, 0.0385, 0.7216], ["O", 0.8818, 0.8306, 0.7294], ["N", 0.4308, 0.0189, 0.7868], ["O", 0.9906, 0.5025, 0.9616], ["Zr", 0.5691, 0.2049, 0.7555], ["O", 0.1314, 0.1868, 0.7298], ["Zr", 0.2632, 0.0145, 0.8151], ["Zr", 0.4301, 0.33, 0.9335], ["O", 0.4864, 0.4884, 0.6652], ["Hf", 0.3528, 0.8811, 0.9344], ["Zr", 0.347, 0.403, 0.8671], ["O", 0.6597, 0.3324, 0.9628], ["Zr", 0.4164, 0.5951, 0.6996], ["O", 0.026, 0.5035, 0.8324], ["O", 0.3386, 0.1708, 0.9637], ["O", 0.0581, 0.0004, 0.84], ["O", 0.1478, 0.3167, 0.6658], ["O", 0.3523, 0.1584, 0.6649], ["O", 0.3968, 0.1584, 0.722], ["Hf", 0.8667, 0.8589, 0.9327], ["O", 0.4475, 0.44, 0.7224], ["O", 0.4988, 0.0037, 0.9642], ["N", 0.6803, 0.2466, 0.8439], ["O", 0.9703, 0.3677, 0.7174], ["Hf", 0.1545, 0.0324, 0.8834], ["O", 0.1579, 0.3091, 0.8411], ["Hf", 0.3328, 0.9689, 0.6981], ["O", 0.9567, 0.0306, 0.8993], ["O", 0.3584, 0.6947, 0.9615], ["O", 0.4898, 0.9888, 0.6648]]}, "definitions": "The barrier for holes is the channel's valence edge less the insulator's, and that for electrons is the insulator's conduction edge less the channel's. By our own rule, the glass's valence edge passes over one filled level for every 20 anions, which in oxides usually puts it 0.2 to 0.7 eV under the highest, and with nitrogen can put it further. Its conduction edge passes over up to as many empty levels that are spread over fewer than ten atoms.", "run_times": ["r²SCAN and HSE06 on the channel's crystal (8 atoms): 8 s on 16 vCPUs (Intel Xeon).", "melt, quench and vibrations of the glass with PET-MAD, 6 runs (99 atoms): 913 to 2,389 s each on 4 vCPUs (AMD EPYC, Intel Xeon).", "r²SCAN relaxation of the glass in the DFT code, 6 runs (99 atoms): 178 to 610 s each on 16 vCPUs (Intel Xeon).", "levels of the glass in the DFT code, once with HSE06 and twice with dielectric-dependent PBE0, 6 runs (99 atoms): 324 to 1,142 s each on 16 vCPUs (AMD EPYC, Intel Xeon).", "melt and quench of the insulator on the channel with PET-MAD, 10 runs (272 atoms): 1,339 to 4,068 s each on 16 vCPUs (AMD EPYC).", "r²SCAN relaxation of the stack in the DFT code, 10 runs (368 atoms): 256 to 518 s each on 16 vCPUs (Intel Xeon)."]}